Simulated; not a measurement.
{"material": "Zn(0001) on V₂O₅(001) (shcherbinaite structure)", "family": "metal films on ceramics with which they would react", "design": {"metal": "Zn(0001)", "substrate": "V2O5(001)"}, "interface": "Zn(0001) on V₂O₅(001) (shcherbinaite structure)", "metal_structure": "hcp", "model": "A clean film on a clean face, at 0 K. It is strained to a common cell with at least six of its atoms to a layer, and never to a smaller one or a multiple of that, even where the two lattices match, so it usually meets the face at many different sites. The work of adhesion is the work to part them, or twice the metal's surface energy if that is less. The contact angle follows from it by the Young–Dupré equation.", "method": "r²SCAN+rVV10 with PAW at 450 eV, in the DFT code. The learned potential PET-MAD searched for the face's reconstruction and the film's placing, and DFT relaxed the lowest that it found, with the ceramic's lower half held and the film's outer layers rigid. There is no dipole correction. Each material's crystal and surface energy, and an insulator's band edges, were calculated once beforehand, and aren't among this design's timed runs.", "check_against_measurements": {"summary": "This method failed its check. On 45 pairs that would react, changes in the work of adhesion were 1.3 J/m² from those of liquid drops, mostly read at second hand, where 0.45 was allowed and predicting none gives 0.94. Under half of the large changes had the right sign. The drops' works were divided by 0.78, for temperature. A real drop lies on the products of its reaction, while this film lies on the unreacted crystal. The angle was not scored, and the height and any barrier are unchecked.", "properties": {}}, "warnings": ["A barrier below about 1 eV may be no barrier at all, since r²SCAN's Fermi level stops near its own conduction edge, which lies up to 0.8 eV below HSE06's.", "There is no Hubbard U, and no spin unless the metal is a magnet, so electrons that pass to the oxide's cations are poorly described."], "work_of_adhesion_J_per_m2": 0.67, "work_to_part_J_per_m2": 0.67, "work_to_part_before_sides_relax_J_per_m2": 1.0, "work_to_part_by_PET_MAD_J_per_m2": 0.54, "given_back_as_sides_relax_J_per_m2": {"film": 0.2, "ceramic": 0.14}, "contact_angle_degrees": 81, "metal_surface_energy_J_per_m2": 0.58, "ceramic_surface_energy_mean_of_both_faces_J_per_m2": 0.26, "first_layer_above_highest_ceramic_atom_angstrom": 2.41, "first_layer_to_nearest_ceramic_atom": {"Zn–O": {"least_angstrom": 2.01, "mean_angstrom": 3.25, "film_atoms": 14, "film_atoms_near_the_least": 4, "near_means_within_angstrom": 0.35}, "Zn–V": {"least_angstrom": 3.62, "mean_angstrom": 4.57, "film_atoms": 14, "film_atoms_near_the_least": 4, "near_means_within_angstrom": 0.35}}, "in_the_top_angstrom_of_a_cell_of_the_bare_face": "2 O", "area_angstrom2": 81.7, "film_principal_strains": [0.0215, -0.0368], "angle_as_laid_between_film_shortest_in_plane_bond_and_face_shortest_repeat_degrees": 18.1, "k_mesh": [4, 2, 1], "electron_barrier_with_HSE06_edges_eV": 0.54, "ceramic_HSE06_gap_on_its_mesh_eV": 3.27, "barrier_range_over_the_middle_atoms_eV": 0.29, "barrier_definition": "The bulk's HSE06 conduction edge, lined up on the electrostatic potential at the slab's middle atoms, less the slab's r²SCAN+rVV10 Fermi level. The range is the span of those atoms' line-ups. That span is between single sites of a thin, relaxed slab, and isn't the mean's error. In 173 test designs the innermost atoms alone moved the mean by at most about 0.25 eV.", "bulk_HSE06_and_r2SCAN_edges_seconds_on_16_CPUs": 74, "crystals": ["V₂O₅ is indexed in Pmmn, with a = 3.537 Å, b = 11.553 Å, c = 4.222 Å, as DFT relaxed it. It started from the Crystallography Open Database's entry 2020756, which PET-MAD relaxed first."], "structure_relaxed_by_PET_MAD": {"cell_angstrom": [[7.074, 0.0, 0.0], [0.0, 11.553, 0.0], [0.0, 0.0, 29.321]], "elements": ["O", "O", "O", "O", "V", "V", "V", "V", "O", "O", "O", "O", "O", "O", "O", "O", "O", "O", "O", "O", "V", "V", "V", "V", "O", "O", "O", "O", "O", "O", "O", "O", "V", "V", "V", "V", "O", "O", "O", "O", "O", "O", "O", "O", "O", "O", "O", "O", "V", "V", "V", "V", "O", "O", "O", "O", "Zn", "Zn", "Zn", "Zn", "Zn", "Zn", "Zn", "Zn", "Zn", "Zn", "Zn", "Zn", "Zn", "Zn", "Zn", "Zn", "Zn", "Zn", "Zn", "Zn", "Zn", "Zn", "Zn", "Zn", "Zn", "Zn", "Zn", "Zn", "Zn", "Zn", "Zn", "Zn", "Zn", "Zn", "Zn", "Zn", "Zn", "Zn", "Zn", "Zn", "Zn", "Zn", "Zn", "Zn", "Zn", "Zn", "Zn", "Zn", "Zn", "Zn", "Zn", "Zn", "Zn", "Zn", "Zn", "Zn"], "positions_angstrom": [[1.769, 7.508, 5.5], [5.306, 7.508, 5.5], [1.769, 4.046, 5.501], [5.306, 4.046, 5.501], [1.769, 7.501, 7.059], [5.306, 7.501, 7.059], [1.769, 4.054, 7.06], [5.306, 4.054, 7.06], [1.769, 5.778, 7.499], [5.306, 5.778, 7.499], [0.0, 3.637, 7.532], [3.537, 3.637, 7.532], [0.0, 7.918, 7.531], [3.538, 7.918, 7.531], [1.769, 2.05, 7.565], [5.306, 2.05, 7.565], [1.769, 9.505, 7.565], [5.306, 9.505, 7.565], [0.0, 0.001, 7.566], [3.537, 0.001, 7.566], [0.0, 9.844, 8.079], [3.537, 9.844, 8.079], [0.0, 1.71, 8.079], [3.537, 1.71, 8.079], [0.0, 9.858, 9.652], [3.537, 9.858, 9.652], [0.0, 1.695, 9.652], [3.537, 1.695, 9.652], [1.768, 7.472, 9.777], [5.306, 7.472, 9.777], [1.768, 4.081, 9.777], [5.306, 4.081, 9.777], [1.77, 7.492, 11.345], [5.308, 7.487, 11.341], [1.764, 4.077, 11.342], [5.301, 4.071, 11.345], [1.757, 5.785, 11.879], [5.322, 5.777, 11.879], [7.071, 3.714, 11.888], [3.529, 3.737, 11.882], [7.077, 7.847, 11.881], [3.545, 7.823, 11.88], [1.766, 2.104, 11.825], [5.288, 2.111, 11.894], [1.786, 9.448, 11.901], [5.307, 9.456, 11.83], [7.074, 11.557, 11.863], [3.536, 11.556, 12.042], [7.077, 9.843, 12.277], [3.563, 9.812, 12.336], [7.069, 1.722, 12.273], [3.51, 1.75, 12.329], [7.032, 9.911, 13.906], [3.647, 9.725, 13.968], [7.114, 1.656, 13.902], [3.429, 1.837, 13.96], [8.326, 6.242, 16.616], [5.823, 5.424, 16.624], [10.381, 4.538, 16.643], [8.8, 8.754, 16.681], [6.245, 7.977, 16.684], [10.836, 7.106, 16.666], [9.273, 11.286, 16.65], [6.85, 10.326, 15.846], [11.272, 9.551, 15.862], [9.988, 13.641, 15.854], [7.32, 12.866, 15.851], [4.892, 11.913, 16.654], [7.891, 15.257, 16.598], [5.346, 14.45, 16.675], [9.388, 7.305, 19.068], [6.872, 6.469, 19.05], [11.417, 5.639, 19.034], [9.904, 9.786, 18.95], [7.345, 8.966, 19.05], [4.832, 8.134, 19.09], [10.4, 12.253, 18.962], [7.861, 11.423, 19.082], [5.352, 10.59, 19.051], [10.909, 14.705, 19.088], [8.397, 13.866, 18.999], [5.873, 13.052, 18.978], [8.897, 4.798, 19.012], [6.381, 15.529, 19.051], [8.41, 6.202, 21.451], [5.884, 5.377, 21.451], [10.431, 4.552, 21.451], [8.915, 8.678, 21.451], [6.389, 7.852, 21.451], [10.936, 7.027, 21.451], [9.421, 11.153, 21.451], [6.894, 10.328, 21.451], [11.442, 9.503, 21.451], [9.926, 13.629, 21.451], [7.399, 12.804, 21.451], [4.873, 11.978, 21.451], [7.905, 15.279, 21.451], [5.378, 14.454, 21.451], [9.421, 7.302, 23.821], [6.894, 6.477, 23.821], [11.442, 5.652, 23.821], [9.926, 9.778, 23.821], [7.399, 8.953, 23.821], [4.873, 8.127, 23.821], [10.431, 12.254, 23.821], [7.905, 11.428, 23.821], [5.378, 10.603, 23.821], [10.936, 14.729, 23.821], [8.41, 13.904, 23.821], [5.884, 13.079, 23.821], [8.915, 4.826, 23.821], [6.389, 15.554, 23.821]]}, "structure_relaxed_by_DFT": {"cell_angstrom": [[7.074, 0.0, 0.0], [0.0, 11.553, 0.0], [0.0, 0.0, 29.321]], "elements": ["O", "O", "O", "O", "V", "V", "V", "V", "O", "O", "O", "O", "O", "O", "O", "O", "O", "O", "O", "O", "V", "V", "V", "V", "O", "O", "O", "O", "O", "O", "O", "O", "V", "V", "V", "V", "O", "O", "O", "O", "O", "O", "O", "O", "O", "O", "O", "O", "V", "V", "V", "V", "O", "O", "O", "O", "Zn", "Zn", "Zn", "Zn", "Zn", "Zn", "Zn", "Zn", "Zn", "Zn", "Zn", "Zn", "Zn", "Zn", "Zn", "Zn", "Zn", "Zn", "Zn", "Zn", "Zn", "Zn", "Zn", "Zn", "Zn", "Zn", "Zn", "Zn", "Zn", "Zn", "Zn", "Zn", "Zn", "Zn", "Zn", "Zn", "Zn", "Zn", "Zn", "Zn", "Zn", "Zn", "Zn", "Zn", "Zn", "Zn", "Zn", "Zn", "Zn", "Zn", "Zn", "Zn", "Zn", "Zn", "Zn", "Zn"], "positions_angstrom": [[1.769, 7.508, 5.5], [5.306, 7.508, 5.5], [1.769, 4.046, 5.501], [5.306, 4.046, 5.501], [1.769, 7.501, 7.059], [5.306, 7.501, 7.059], [1.769, 4.054, 7.06], [5.306, 4.054, 7.06], [1.769, 5.778, 7.499], [5.306, 5.778, 7.499], [0.0, 3.637, 7.532], [3.537, 3.637, 7.532], [0.0, 7.918, 7.531], [3.538, 7.918, 7.531], [1.769, 2.05, 7.565], [5.306, 2.05, 7.565], [1.769, 9.505, 7.565], [5.306, 9.505, 7.565], [0.0, 0.001, 7.566], [3.537, 0.001, 7.566], [0.0, 9.844, 8.079], [3.537, 9.844, 8.079], [0.0, 1.71, 8.079], [3.537, 1.71, 8.079], [0.0, 9.858, 9.652], [3.537, 9.858, 9.652], [0.0, 1.695, 9.652], [3.537, 1.695, 9.652], [1.768, 7.472, 9.777], [5.306, 7.472, 9.777], [1.768, 4.081, 9.777], [5.306, 4.081, 9.777], [1.777, 7.499, 11.351], [5.314, 7.493, 11.348], [1.766, 4.068, 11.348], [5.304, 4.062, 11.351], [1.759, 5.785, 11.862], [5.324, 5.776, 11.861], [7.075, 3.703, 11.903], [3.532, 3.73, 11.901], [7.082, 7.86, 11.902], [3.551, 7.832, 11.901], [1.773, 2.087, 11.841], [5.29, 2.097, 11.915], [1.794, 9.465, 11.917], [5.311, 9.477, 11.839], [7.079, 11.558, 11.882], [3.542, 11.558, 12.084], [7.085, 9.842, 12.317], [3.573, 9.809, 12.386], [7.075, 1.722, 12.316], [3.514, 1.756, 12.386], [7.042, 9.92, 13.944], [3.664, 9.725, 14.018], [7.122, 1.645, 13.944], [3.433, 1.841, 14.017], [8.37, 6.232, 16.626], [5.858, 5.406, 16.624], [10.413, 4.542, 16.617], [8.852, 8.744, 16.675], [6.304, 7.939, 16.643], [10.885, 7.085, 16.625], [9.337, 11.238, 16.635], [6.877, 10.324, 15.909], [11.329, 9.549, 15.928], [9.98, 13.632, 15.939], [7.361, 12.85, 15.911], [4.907, 11.939, 16.637], [7.917, 15.255, 16.593], [5.374, 14.444, 16.663], [9.402, 7.314, 19.016], [6.881, 6.482, 19.029], [11.425, 5.654, 19.025], [9.904, 9.794, 19.01], [7.356, 8.975, 19.012], [4.847, 8.145, 19.018], [10.406, 12.261, 18.943], [7.869, 11.434, 19.006], [5.357, 10.6, 19.012], [10.921, 14.715, 19.022], [8.4, 13.882, 19.023], [5.874, 13.063, 18.988], [8.909, 4.809, 18.998], [6.388, 15.541, 19.005], [8.385, 6.195, 21.338], [5.859, 5.37, 21.338], [10.406, 4.545, 21.338], [8.89, 8.671, 21.338], [6.364, 7.846, 21.338], [10.912, 7.02, 21.338], [9.396, 11.146, 21.338], [6.869, 10.321, 21.338], [11.417, 9.496, 21.338], [9.901, 13.622, 21.338], [7.374, 12.797, 21.338], [4.848, 11.972, 21.338], [7.88, 15.273, 21.338], [5.353, 14.447, 21.338], [9.396, 7.295, 23.709], [6.869, 6.47, 23.709], [11.417, 5.645, 23.709], [9.901, 9.771, 23.709], [7.374, 8.946, 23.709], [4.848, 8.121, 23.709], [10.406, 12.247, 23.709], [7.88, 11.422, 23.709], [5.353, 10.596, 23.709], [10.912, 14.722, 23.709], [8.385, 13.897, 23.709], [5.859, 13.072, 23.709], [8.89, 4.82, 23.709], [6.364, 15.548, 23.709]]}, "notes_on_the_results": {"warnings": ["The ceramic itself would cleave for less than the work of adhesion, at 0.52 J/m².", "By PET-MAD's energies of known phases, these two would react, by 0.16 eV an atom. This is their contact before any new phase has grown."]}, "run_times": ["search of a film's placings with PET-MAD (112 atoms): 85 s on 16 vCPUs (Intel Xeon).", "r²SCAN+rVV10 relaxation of a slab, 5 runs (56 to 112 atoms): 32 to 372 s each on 16 vCPUs (AMD EPYC, Intel Xeon).", "r²SCAN+rVV10 levels of a slab (112 atoms): 62 s on 16 vCPUs (Intel Xeon)."]}